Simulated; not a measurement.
{"material": "amorphous Ti₆₁Hf₃₁Pb₈ oxide", "nominal_atomic_percent": {"Hf": 10.62, "O": 65.75, "Pb": 2.74, "Ti": 20.89}, "how_its_cells_were_made": "The learned potential PET-MAD-S 1.6 cooled 6 melts of about 101 atoms (starting temperature 3700 to 4200 K) at 81 to 93 K/ps, with its pressure corrected to DFT's, to 45% of their starting temperature, and then to 300 K in a few ps. VASP, in r²SCAN+rVV10 without spin, then relaxed each glass's atoms and volume at 0 K. Springs kept the hot anions from pairing. So fast a quench leaves more disorder than a real glass has, and the composition may really crystallise or unmix.", "cell": "Number 3 of 6. One cell's values scatter about the glass's.", "atoms_in_the_cell": {"Hf": 11, "O": 66, "Pb": 2, "Ti": 21}, "structure": {"method": "A learned potential's quench, last relaxed in r²SCAN+rVV10 by our DFT code.", "cubic_cell_side_angstrom": 10.69, "positions_angstrom": {"Hf": [[9.48, 8.63, 4.97], [9.9, 1.27, 5.33], [4.26, 8.31, 3.79], [2.26, 6.21, 0.36], [9.99, 5.59, 9.69], [5.12, 8.94, 0.54], [7.13, 6.47, 10.6], [10.31, 7.83, 1.81], [7.28, 7.05, 3.17], [0.74, 10.46, 0.11], [7.77, 6.6, 7.14]], "O": [[4.42, 9.11, 5.59], [0.28, 7.13, 10.67], [3.97, 9.61, 2.19], [8.71, 8.62, 3.01], [5.96, 0.82, 3.71], [6.0, 4.8, 0.37], [1.2, 9.25, 1.75], [8.25, 9.96, 9.04], [8.55, 6.88, 9.08], [0.04, 2.97, 1.85], [0.92, 4.59, 10.52], [2.26, 6.81, 9.01], [3.33, 7.98, 0.07], [5.08, 3.71, 7.88], [8.9, 4.86, 6.38], [10.07, 3.66, 8.54], [6.37, 8.12, 7.24], [3.49, 4.79, 10.02], [3.72, 5.64, 1.71], [4.12, 3.84, 4.77], [3.02, 6.69, 4.34], [5.3, 3.12, 2.37], [7.99, 1.71, 10.42], [2.71, 10.36, 10.04], [0.68, 1.11, 3.98], [8.52, 0.8, 2.22], [8.58, 6.61, 1.41], [8.74, 2.69, 4.55], [2.3, 8.27, 7.09], [5.41, 6.58, 4.03], [0.01, 10.03, 6.1], [6.77, 9.96, 1.38], [6.24, 2.64, 5.48], [1.13, 6.32, 2.1], [3.2, 1.47, 3.53], [2.37, 2.29, 9.57], [0.14, 6.03, 7.96], [7.6, 4.98, 3.61], [0.12, 7.55, 3.92], [8.06, 7.21, 5.12], [0.86, 5.78, 5.74], [7.37, 2.76, 8.15], [0.33, 2.73, 6.18], [6.49, 5.65, 8.67], [1.43, 4.16, 3.85], [0.63, 9.48, 8.89], [5.98, 7.36, 1.5], [6.35, 0.28, 7.28], [6.39, 5.29, 6.05], [2.6, 3.24, 1.47], [4.25, 9.09, 8.42], [9.44, 1.0, 7.51], [4.11, 1.48, 7.85], [5.49, 10.61, 9.93], [1.63, 1.02, 1.4], [6.31, 8.16, 9.82], [9.65, 9.56, 0.59], [2.38, 9.41, 4.16], [4.89, 2.62, 10.18], [6.24, 8.85, 3.68], [8.5, 10.47, 4.8], [3.92, 6.27, 6.79], [9.15, 8.3, 7.03], [2.12, 4.41, 7.54], [10.55, 1.48, 10.15], [8.27, 4.51, 10.19]], "Pb": [[2.31, 10.57, 6.06], [8.36, 3.2, 1.87]], "Ti": [[0.03, 4.34, 6.82], [6.5, 9.66, 8.54], [1.16, 2.85, 0.31], [5.92, 2.07, 7.16], [4.34, 4.13, 1.07], [7.26, 10.38, 3.31], [2.53, 8.67, 9.04], [4.7, 5.42, 5.28], [3.33, 3.63, 8.63], [8.2, 0.08, 0.6], [4.84, 2.31, 3.85], [7.67, 4.07, 5.14], [1.89, 6.39, 7.23], [1.48, 2.61, 3.03], [4.52, 8.04, 6.97], [6.39, 3.99, 9.34], [2.36, 10.45, 2.69], [9.79, 9.77, 7.88], [4.01, 1.1, 9.59], [1.41, 6.04, 3.91], [9.11, 2.15, 8.94]]}}, "density": {"method": "The volume that VASP's r²SCAN+rVV10 gave after the learned potential's quench.", "known_error": "It was 4% from the measured density (root mean square) in 45 oxide glasses and dense films.", "g_per_cm3": 6.03}, "thermal_conductivity": {"method": "Calculated by the harmonic theory of Allen and Feldman, in r²SCAN+rVV10 without spin, by our plane-wave PAW DFT code. That relaxed the cell's atoms again at its volume, to 0.003 eV/Å, and found its force constants by perturbation theory, at 500 eV and Γ. They were interpolated to 4×4×4 wavevectors, with the long-ranged forces of the Born charges. A mode's diffusivity sums its couplings to the others by the heat flux, and we gave that sum's delta function a Gaussian's standard deviation of 1.2 meV, which is four spacings of the lower half of the modes. The modes have Bose–Einstein statistics, and the structure is frozen at every temperature. Anharmonicity, the long free paths of sound waves, any electrons' heat and a film's interfaces are left out.", "known_error": "It usually reads low, and it failed its check on films. For about 55 bulk oxide glasses at room temperature, it gave a median 0.8 of the measured value, and 0.65 to 1.1 for eight in ten. About a quarter of those were measured as diffusivities, which we multiplied by our own heat capacities. For 19 oxide and nitride films the median was 0.8 too, but that range was 0.5 to 1.6, and it predicted the changes between one laboratory's films no better than assuming none. In–Zn and In–Ga–Zn oxides read 0.45 to 0.75, and no oxide of Hf or Zr could be checked. Other temperatures are nearly unchecked, and the cold values can be much lower still, as Si₃N₄'s was at 100 K.", "at_300_k_w_per_m_k": 0.892, "along_x_y_and_z_at_300_k_w_per_m_k": [0.912, 0.928, 0.836], "by_temperature_w_per_m_k": {"100 K": 0.387, "150 K": 0.57, "200 K": 0.711, "250 K": 0.815, "300 K": 0.892, "400 K": 0.99, "500 K": 1.05, "600 K": 1.08}}, "dielectric_response": {"method": "Perturbation theory in r²SCAN+rVV10 by our DFT code, on a shifted 2×2×2 mesh, with the ions' part from the harmonic modes at Γ. One soft mode can dominate that part in a cell.", "known_error": "These weren't themselves checked against measurements. In 356 oxide cells both constants were a median 2% above those of a method in VASP, whose static constant erred by about 25% against measured oxides. That one was 1.6 to 1.8 times too high for five of nine films with much La or Zr, and only 0.4 to 0.6 of the four highest measured constants, those of Nb₂O₅, SrTa₂O₆, LaLuO₃ and a bismuth borate.", "electronic_dielectric_constant": 5.0, "static_dielectric_constant": 22.1, "mean_born_charges_e": {"Hf": 5.32, "O": -2.57, "Pb": 3.37, "Ti": 4.98}}, "run_times": ["r²SCAN+rVV10 relaxation, perturbation theory with a field and Allen–Feldman sums in our DFT code (100 atoms): 645 s on 16 vCPUs (AMD EPYC)."]}